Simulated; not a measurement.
{"material": "amorphous Ge₁₅Se₈₅", "nominal_atomic_percent": {"Ge": 15.0, "Se": 85.0}, "how_its_cells_were_made": "A learned potential (a NEP) cooled 6 melts of about 100 atoms (starting temperature 1200 K) at 0.7 K/ps, under 0.3 GPa, and another, PET-MAD, annealed them. VASP, in r²SCAN+rVV10 without spin, then relaxed each glass's atoms and volume at 0 K. The melts were cooled under a load, which was chosen to bring six trial glasses near their measured densities. So fast a quench leaves more disorder than a real glass has, and the composition may really crystallise or unmix.", "cell": "Number 2 of 6. One cell's values scatter about the glass's.", "atoms_in_the_cell": {"Ge": 15, "Se": 85}, "structure": {"method": "A learned potential's quench, last relaxed in r²SCAN+rVV10 by our DFT code.", "cubic_cell_side_angstrom": 14.398, "positions_angstrom": {"Ge": [[4.31, 5.55, 3.58], [6.65, 13.57, 1.01], [13.23, 10.0, 1.98], [10.05, 3.94, 10.33], [1.72, 13.64, 9.21], [3.32, 12.9, 6.37], [9.34, 7.7, 6.67], [3.23, 1.39, 11.56], [13.34, 3.55, 6.25], [12.76, 4.74, 3.21], [8.12, 10.52, 0.39], [5.4, 4.68, 0.8], [2.72, 4.11, 12.97], [7.33, 5.87, 9.01], [0.27, 10.97, 5.17]], "Se": [[12.95, 2.59, 8.38], [7.23, 3.61, 14.13], [13.0, 7.76, 1.21], [12.11, 6.22, 12.41], [12.0, 1.0, 2.45], [11.53, 4.41, 1.23], [2.15, 4.71, 6.6], [12.42, 11.67, 5.13], [3.37, 7.7, 10.85], [0.44, 2.18, 4.99], [10.29, 14.24, 3.48], [3.28, 8.88, 0.61], [13.43, 6.99, 3.45], [14.36, 13.21, 0.43], [5.73, 0.79, 2.51], [12.17, 4.62, 9.32], [2.88, 9.91, 11.52], [6.75, 8.9, 12.02], [2.13, 1.28, 8.0], [3.71, 3.71, 2.16], [0.95, 10.34, 2.99], [6.09, 6.43, 2.25], [2.1, 7.08, 1.6], [13.81, 13.37, 8.57], [1.11, 13.18, 5.55], [0.96, 9.36, 6.78], [8.56, 5.46, 7.03], [10.73, 0.3, 5.83], [14.36, 5.68, 6.35], [2.33, 3.44, 10.71], [7.0, 3.7, 4.18], [12.86, 11.44, 0.09], [11.46, 10.21, 3.58], [6.21, 9.24, 14.29], [3.56, 14.23, 2.82], [12.5, 7.98, 8.57], [9.62, 5.62, 1.96], [10.07, 9.16, 0.72], [6.81, 11.16, 11.4], [11.4, 3.91, 4.97], [10.39, 3.05, 12.49], [5.34, 4.6, 9.34], [8.79, 5.88, 10.87], [6.61, 8.16, 8.88], [4.11, 0.73, 6.76], [7.58, 11.79, 2.31], [12.74, 12.9, 10.62], [0.76, 5.08, 13.88], [4.51, 5.69, 13.25], [9.16, 7.01, 0.17], [8.57, 11.9, 12.79], [6.09, 3.16, 11.11], [13.94, 14.04, 2.55], [3.14, 6.68, 7.39], [4.71, 11.72, 4.88], [9.17, 2.3, 8.84], [8.42, 0.29, 14.3], [1.67, 9.8, 13.52], [8.77, 9.04, 8.55], [5.38, 1.02, 10.53], [11.11, 9.87, 11.92], [13.67, 9.99, 8.34], [1.82, 13.86, 11.55], [0.37, 3.45, 2.98], [9.25, 0.5, 10.39], [3.31, 1.98, 13.86], [3.71, 12.22, 1.57], [8.44, 2.25, 1.25], [11.69, 7.7, 6.37], [3.25, 11.95, 8.56], [11.26, 11.13, 9.94], [9.74, 12.8, 6.77], [6.82, 14.33, 5.29], [11.21, 1.0, 11.54], [8.49, 8.65, 4.65], [5.42, 10.02, 6.46], [12.98, 8.48, 12.26], [13.88, 4.88, 11.78], [7.98, 2.11, 5.46], [4.79, 12.93, 14.03], [2.66, 7.23, 3.87], [6.16, 8.4, 5.0], [5.24, 4.66, 5.56], [1.76, 6.9, 9.37], [7.6, 13.63, 7.4]]}}, "density": {"method": "The volume that VASP's r²SCAN+rVV10 gave after the learned potential's quench.", "known_error": "It was about 4% under the measured density in 32 chalcogenide glasses and films.", "g_per_cm3": 4.34}, "thermal_conductivity": {"method": "Calculated by the harmonic theory of Allen and Feldman, in r²SCAN+rVV10 without spin, by our plane-wave PAW DFT code. That relaxed the cell's atoms again at its volume, to 0.003 eV/Å, and found its force constants by perturbation theory, at 300 eV and Γ. They were interpolated to 4×4×4 wavevectors, with the long-ranged forces of the Born charges. A mode's diffusivity sums its couplings to the others by the heat flux, and we gave that sum's delta function a Gaussian's standard deviation of 0.36 meV, which is four spacings of the lower half of the modes. The modes have Bose–Einstein statistics, and the structure is frozen at every temperature. Anharmonicity, the long free paths of sound waves, any electrons' heat and a film's interfaces are left out.", "known_error": "It usually reads low, and it failed its check on changes. For about 35 chalcogenide glasses and films at room temperature, it gave a median of about 0.75 of the measured value, and 0.6 to 1.15 for eight in ten. Most bulk selenides read about 0.7, as did Ge₂Sb₂Te₅, the best-measured film, while one laboratory's films and two Te-rich glasses mostly read high. It followed the changes among bulk Ge–Ga–Se glasses, but among like tellurides it did worse than assuming none. Other temperatures are unchecked, and many such glasses soften or crystallise below 600 K.", "at_300_k_w_per_m_k": 0.132, "along_x_y_and_z_at_300_k_w_per_m_k": [0.138, 0.141, 0.115], "by_temperature_w_per_m_k": {"100 K": 0.121, "150 K": 0.127, "200 K": 0.129, "250 K": 0.131, "300 K": 0.132, "400 K": 0.132, "500 K": 0.133, "600 K": 0.133}}, "dielectric_response": {"method": "Perturbation theory in r²SCAN+rVV10 by our DFT code, on one shifted k-point, with the ions' part from the harmonic modes at Γ. One soft mode can dominate that part in a cell.", "known_error": "These weren't checked against measurements, and defect levels in a quenched cell's gap can inflate them. In 99 chalcogenide cells the electronic constant was a median 6% above that of a method in VASP, and the static one 9%.", "electronic_dielectric_constant": 7.25, "static_dielectric_constant": 9.02, "mean_born_charges_e": {"Ge": 2.34, "Se": -0.41}}, "run_times": ["r²SCAN+rVV10 relaxation, perturbation theory with a field and Allen–Feldman sums in our DFT code (100 atoms): 1,114 s on 16 vCPUs (AMD EPYC)."]}